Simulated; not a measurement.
{"formula": "Al2W3O12", "space_group": "Pbcn", "property": "formation and cohesive energy", "units": {"formation energy": "eV per atom", "cohesive energy": "eV per atom"}, "notes": ["These energies are for 0 K, without zero-point motion, and without spin–orbit coupling unless their method names it.", "The starting structure is a calculated one from the Materials Project, with 68 atoms in the primitive cell.", "The ground states with a U are in PBE+U (U = 6.2 eV on W).", "A method without structure_from relaxed the crystal itself. Its time sums all of its runs on this crystal, with any search of magnetic orders. A method with structure_from starts from that ground state, whose runs its time leaves out, and so does one with relaxed_again_from, which then relaxes the crystal by its own method. Runs on elements and free atoms, which many crystals share, are mostly left out too. Machines differ, so like runs' times can differ severalfold. K-points are counted before symmetry."], "caution": "Some of these results are doubtful; see the notes after them.", "calculated": {"the local density approximation": [{"method": "LDA", "program": "our DFT code", "notes": ["Its PAW files were made for PBE, and in tests two programs' LDA formation energies typically differed by 0.01 eV per atom, and by 0.02 in oxides."], "values": {"formation energy": -2.669}, "vCPU_hours": 0.56, "longest_run": "Our DFT code, LDA single point with band energies (68 atoms, 12 k-points, bands at 48 k-points): 35 s on 16 vCPUs (AMD EPYC)"}], "GGAs": [{"method": "BLYP", "program": "our DFT code", "values": {"formation energy": -2.651}, "vCPU_hours": 0.71, "longest_run": "Our DFT code, BLYP single point with band energies (68 atoms, 8 k-points, bands at 48 k-points): 54 s on 16 vCPUs (Intel Xeon)"}, {"method": "PBE", "program": "our DFT code", "values": {"formation energy": -2.431}, "vCPU_hours": 0.56, "longest_run": "Our DFT code, PBE single point with band energies (68 atoms, 8 k-points, bands at 48 k-points): 44 s on 16 vCPUs (AMD EPYC)"}, {"method": "PBEsol", "program": "our DFT code", "values": {"formation energy": -2.437}, "vCPU_hours": 0.53, "longest_run": "Our DFT code, PBEsol single point with band energies (68 atoms, 8 k-points, bands at 48 k-points): 36 s on 16 vCPUs (AMD EPYC)"}, {"method": "revPBE", "program": "our DFT code", "values": {"formation energy": -2.322}, "vCPU_hours": 0.73, "longest_run": "Our DFT code, revPBE single point (68 atoms, 36 k-points): 57 s on 16 vCPUs (AMD EPYC)"}, {"method": "RPBE", "program": "our DFT code", "values": {"formation energy": -2.327}, "vCPU_hours": 0.58, "longest_run": "Our DFT code, RPBE single point with band energies (68 atoms, 8 k-points, bands at 48 k-points): 34 s on 16 vCPUs (AMD EPYC)"}], "GGAs with dispersion forces": [{"method": "BEEF-vdW", "program": "VASP 6.6.1", "values": {"formation energy": -2.447}}, {"method": "optB86b-vdW", "program": "VASP 6.6.1", "values": {"formation energy": -2.521}}, {"method": "optB88-vdW", "program": "VASP 6.6.1", "values": {"formation energy": -2.632}}, {"method": "PBE+D3", "program": "our DFT code", "caution": "Some of these results are doubtful; see the notes after them.", "values": {"formation energy": -2.41}, "vCPU_hours": 0.58, "longest_run": "Our DFT code, PBE+D3 single point with band energies (68 atoms, 8 k-points, bands at 48 k-points): 35 s on 16 vCPUs (AMD EPYC)"}, {"method": "rev-vdW-DF2", "program": "VASP 6.6.1", "values": {"formation energy": -2.521}}, {"method": "revPBE+D3", "program": "our DFT code", "caution": "Some of these results are doubtful; see the notes after them.", "values": {"formation energy": -2.293}, "vCPU_hours": 0.94, "longest_run": "Our DFT code, revPBE+D3 single point with band energies (68 atoms, 8 k-points, bands at 48 k-points): 1.8 min on 16 vCPUs (AMD EPYC)"}, {"method": "rVV10", "program": "VASP 6.6.1", "values": {"formation energy": -2.56}}, {"method": "vdW-DF-cx", "program": "VASP 6.6.1", "values": {"formation energy": -2.447}}, {"method": "vdW-DF2", "program": "VASP 6.6.1", "values": {"formation energy": -2.781}}, {"method": "vdW-DF3-opt2", "program": "VASP 6.6.1", "values": {"formation energy": -2.548}}], "meta-GGAs": [{"method": "LAK", "program": "VASP 6.6.1", "values": {"formation energy": -2.681}}, {"method": "MS2", "program": "VASP 6.6.1", "values": {"formation energy": -2.414}}, {"method": "revTPSS", "program": "VASP 6.6.1", "notes": ["In our tests this functional took one or more elements, which it isn't run on, to energies that seem too low by over 0.1 eV per atom. A compound could do the same."], "values": {"formation energy": -2.348}}, {"method": "r²SCAN", "program": "our DFT code", "values": {"formation energy": -2.594, "cohesive energy": 6.43}, "vCPU_hours": 0.71, "longest_run": "Our DFT code, r²SCAN single point with band energies (68 atoms, 8 k-points, bands at 48 k-points): 43 s on 16 vCPUs (AMD EPYC)"}, {"method": "r²SCAN", "program": "VASP 6.6.1", "values": {"formation energy": -2.598, "cohesive energy": 6.41}}, {"method": "r²SCAN+D3", "program": "our DFT code", "caution": "Some of these results are doubtful; see the notes after them.", "values": {"formation energy": -2.587}, "vCPU_hours": 0.68, "longest_run": "Our DFT code, r²SCAN+D3 single point with band energies (68 atoms, 12 k-points, bands at 48 k-points): 45 s on 16 vCPUs (AMD EPYC)"}, {"method": "r²SCAN+D4", "program": "our DFT code", "values": {"formation energy": -2.607}, "vCPU_hours": 0.84, "longest_run": "Our DFT code, r²SCAN+D4 single point with band energies (68 atoms, 8 k-points, bands at 15 k-points): 61 s on 16 vCPUs (AMD EPYC)"}, {"method": "r²SCAN+rVV10", "program": "our DFT code", "values": {"formation energy": -2.595, "cohesive energy": 6.53}, "vCPU_hours": 0.76, "longest_run": "Our DFT code, r²SCAN+rVV10 single point with band energies (68 atoms, 12 k-points, bands at 48 k-points): 48 s on 16 vCPUs (AMD EPYC)"}, {"method": "SCAN", "program": "VASP 6.6.1", "values": {"formation energy": -2.597}}, {"method": "r²SCAN+rVV10, corrected for spin–orbit coupling", "program": "our DFT code", "structure_from": "r²SCAN+rVV10", "spin_orbit_shift_from": {"formation energy": "r²SCAN+rVV10+SOC in our DFT code"}, "values": {"formation energy": -2.587}, "vCPU_hours": 0.48, "longest_run": "Our DFT code, r²SCAN+rVV10+SOC single point with band energies (68 atoms, 8 k-points, bands at 15 k-points): 1.8 min on 16 vCPUs (AMD EPYC)"}, {"method": "r²SCAN, corrected for spin–orbit coupling", "program": "our DFT code", "structure_from": "r²SCAN", "spin_orbit_shift_from": {"formation energy": "r²SCAN+SOC in our DFT code"}, "values": {"formation energy": -2.585}, "vCPU_hours": 0.36, "longest_run": "Our DFT code, r²SCAN+SOC single point with band energies (68 atoms, 8 k-points, bands at 15 k-points): 81 s on 16 vCPUs (AMD EPYC)"}], "functionals with a Hubbard U": [{"method": "PBE+U", "program": "our DFT code", "is_fitted_to_such_measurements": true, "notes": ["The reference energies of O₂, F₂, Cl₂ and each metal with a U, and most values of U, were fitted to measured formation enthalpies, which may have included this crystal's."], "values": {"formation energy": -2.547}, "vCPU_hours": 1.1, "longest_run": "Our DFT code, PBE+U relaxation (68 atoms, 8 k-points, 6 steps): 80 s on 16 vCPUs (AMD EPYC)"}], "hybrid functionals": [{"method": "B3LYP", "program": "our DFT code", "values": {"formation energy": -2.689}, "vCPU_hours": 1.7, "longest_run": "Our DFT code, B3LYP relaxation (68 atoms, 4 k-points, 6 steps): 67 s on 32 vCPUs (AMD EPYC)"}, {"method": "HSE06", "program": "our DFT code", "values": {"formation energy": -2.437}, "vCPU_hours": 1.8, "longest_run": "Our DFT code, HSE06 single point with band energies (68 atoms, 4 k-points, bands at 1 k-point): 64 s on 32 vCPUs (Intel Xeon)"}, {"method": "HSE06+D3", "program": "our DFT code", "caution": "Some of these results are doubtful; see the notes after them.", "values": {"formation energy": -2.373}, "vCPU_hours": 1.7, "longest_run": "Our DFT code, r²SCAN+rVV10 single point with band energies (68 atoms, 12 k-points, bands at 48 k-points): 77 s on 16 vCPUs (Intel Xeon)"}, {"method": "HSEsol", "program": "our DFT code", "values": {"formation energy": -2.463}, "vCPU_hours": 7.6, "longest_run": "Our DFT code, HSEsol relaxation (68 atoms, 4 k-points, 6 steps): 7.1 min on 32 vCPUs (AMD EPYC)"}, {"method": "PBE0", "program": "our DFT code", "values": {"formation energy": -2.446}, "vCPU_hours": 1.8, "longest_run": "Our DFT code, PBE0 relaxation (68 atoms, 4 k-points, 5 steps): 63 s on 32 vCPUs (AMD EPYC)"}, {"method": "r²SCAN0", "program": "our DFT code", "values": {"formation energy": -2.551}, "vCPU_hours": 2.3, "longest_run": "Our DFT code, r²SCAN0 single point with band energies (68 atoms, 4 k-points, bands at 2 k-points): 1.7 min on 32 vCPUs (Intel Xeon)"}, {"method": "r²SCANh", "program": "our DFT code", "values": {"formation energy": -2.576}, "vCPU_hours": 1.6, "longest_run": "Our DFT code, r²SCANh relaxation (68 atoms, 4 k-points, 5 steps): 61 s on 32 vCPUs (AMD EPYC)"}, {"method": "HSE06, corrected for spin–orbit coupling", "program": "our DFT code", "structure_from": "HSE06", "spin_orbit_shift_from": {"formation energy": "r²SCAN+SOC in our DFT code"}, "values": {"formation energy": -2.429}, "vCPU_hours": 1.4, "longest_run": "Our DFT code, HSE06+SOC single point with band energies (68 atoms, 4 k-points, bands at 1 k-point): 3.6 min on 16 vCPUs (AMD EPYC)"}]}, "without_a_value": [{"methods": ["AM05 in VASP"], "why": "It ran, and gave no value of this that we count. Its report says: Elemental O couldn't be calculated in AM05, so there is no formation energy."}, {"methods": ["r²SCAN-L in VASP"], "why": "Our set-up doesn't run it."}, {"methods": ["OFR2 in VASP"], "why": "Our set-up doesn't run it."}], "notes_on_the_results": {"notes_on_several_methods": [{"methods": ["PBE+D3", "revPBE+D3", "r²SCAN+D3", "HSE06+D3"], "note": "D3's coefficients change steeply with this crystal's size, which may have given it a false cell, energy, modulus or magnetic order."}]}}